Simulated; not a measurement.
{"property": "binding of a point defect to a dislocation", "host": "ZnSe", "host_structure": "zinc-blende", "dislocation": "30° Shockley partial", "burgers_vector": "1/6⟨112⟩, 2.31 Å long", "line": "⟨110⟩", "glide_plane": "{111}", "core": "Zn core", "form": "glide set, unreconstructed", "defect": "Na in place of Zn", "series": ["Substitutes for Zn, and its vacancy, at the 30° Shockley partial (Zn core) in ZnSe, by defect", "Na in place of Zn at the dislocations of ZnSe, by dislocation"], "definition": "The defect's energy in the perfect crystal less that at its best place found at the core, each over the same cell without it, so that a positive value means attraction. The defect is defined by the atoms added and removed, and may take any shape. The main value has the Fermi level at the middle of each method's own gap, and on each side the charge that HSE06 makes stable there, among those found. The cores' own bands keep their filling.", "cell": "A periodic cell of 576 atoms, 16.0 Å long along the line, has two straight dislocations of opposite sign, joined by a ribbon of intrinsic stacking fault. Each lies 19 Å from the nearest other, and the cell was strained to cancel its mean stress, except along the line. The two cores are chemically unlike, and can carry opposite charges, which shifts each one's electrostatic potential. One dislocation takes the defect.", "method": "Plane-wave PAW DFT in our DFT code, at 0 K, with no vibrations or spin–orbit coupling. Every run has a cutoff of 330 eV (the middle of its fade, and below the program's default for many elements), with our DFT code's larger frozen core for Se, and Gaussian smearing of 0.01 eV. r²SCAN relaxed the structures, at its own lattice. The values in HSE06 and a dielectric-dependent r²SCAN hybrid (15.6% exact exchange, which is 1/ε∞ in r²SCAN) are single points on those. Each supercell's energy follows our DFT code's search for lower electronic states, magnetic ones included. The reference is a perfect supercell of 576 atoms with the same length along the line. Forces are under 0.02 eV/Å, at the k-point (¼, ¼, ¼). Charged cells have Kumagai and Oba's correction, with r²SCAN's static permittivity (a mean of 9.5), and the two cells are aligned by the potential at the atoms farthest from the cores. A charge counts only where our own test finds its carriers bound to the defect, and not spread through the cell or along a core. A carrier that only a hybrid's own relaxation would trap is missed.", "search": "At the core the learned potential PET-MAD made 56 relaxations, from unlike sites and from random leaps. At each charge of the main search another learned potential relaxed 36 starts. DFT relaxed 10 structures: the lowest of those and some sites picked for their strain or bonding, and at other charges its own lowest. The perfect crystal was searched likewise, with 4 in DFT.", "known_errors": "This kind of calculation missed its small check against measurements. In Si, r²SCAN binds neutral O 44% and neutral B 90% more strongly than measured, and neutral Au 53% more weakly, though measurements average over sites. A weaker check of sites, mostly against images of nitride alloys, passed with 9 of 10: in eight cases in GaN, AlN and diamond (four from one experiment) r²SCAN puts the solute on the observed side of the core, as its size alone would, and in GaN it picks the dislocation that gathers more Al, but not the one that gathers more Mg. Binding energies in other hosts, and the charge levels, are unchecked. In 15 repeats, a cell with 1.8 times the atoms changed r²SCAN's binding by 0.025 eV (3%) on average, and by up to 0.08 eV (20%) for a charged dopant in GaAs. In 5, a longer line changed it by 0.016 eV (1%) on average. In 29 random cases, two searches from different seeds, one twice as wide and neither with exchanges of atoms, gave main values within 0.05 eV in 25. For a vacancy and an interstitial in SiC they differed by 0.6 and 0.7 eV (19 and 66%). In 6 cases the energy at some charge differed by over 0.1 eV, so the other charges and the levels are less sure. On 67 bindings in 14 semiconductors, r²SCAN in VASP differed by 0.024 eV (2%) on average, and at most by 0.18 eV (43%), for Cu in InP. That leaves out five in which VASP ended in another spin state, and those in which it gave no value. In 58 tests of r²SCAN, PBEsol and RPBE on small cells, these settings gave forces within 0.5% of those at 600 eV with the default cores.", "doubts": ["A charged defect's binding here includes the electrostatic potential of a charged line, which depends on the distance to the other core, and in a real crystal on its screening."], "charge": {"at_the_core": -1, "in_the_perfect_crystal": -1}, "binding_energy_eV": {"r²SCAN": 0.93, "HSE06": 0.97, "dielectric-dependent r²SCAN hybrid": 0.94}, "agreement": "All find attraction. They span 0.04 eV, or 4% of their mean size.", "by_charge": {"+1": {"r²SCAN at the core": "leaves holes in a band", "r²SCAN in the perfect crystal": "leaves holes in a band"}, "0": {"r²SCAN at the core": "leaves holes in a band", "r²SCAN in the perfect crystal": "leaves holes in a band"}, "−1": {"r²SCAN at the core": "4 Se + 2 Zn at 2.68–3.07 Å, 0.0 μB", "r²SCAN in the perfect crystal": "4 Se at 2.67 Å, 0.0 μB", "binding_eV": {"r²SCAN": 0.93, "HSE06": 0.97}}}, "charge_levels": {"about": "Transitions between the charges that count, in eV above the perfect crystal's valence edge, so with no shallow, hydrogen-like ones. HSE06 has only the charges that r²SCAN makes stable in or near its gap, at the core or in the crystal. The core's are given only within the window in which the clean core stays neutral, as judged by the clean array's bands and by opening or forming a bond to trap two carriers, with like trials of one.", "r²SCAN": {"crystal's_gap": 1.88, "in_the_perfect_crystal": "none found", "window": [0.57, 1.56], "at_the_core": "none found", "binding_eV_with_the_Fermi_level_at_the_window's_ends": [0.93, 0.93]}, "HSE06": {"crystal's_gap": 2.42, "in_the_perfect_crystal": "none found", "window": [0.62, 2.0], "at_the_core": "none found", "binding_eV_with_the_Fermi_level_at_the_window's_ends": [0.97, 0.97]}}, "by_place": {"about": "r²SCAN's binding at each unlike place that it relaxed, with the charge −1 there and in the perfect crystal.", "columns": ["x from the core's middle (Å)", "y", "the clean site's volume (% over the crystal's)", "nearest atoms", "binding (eV)"], "rows": [[-0.2, 0.1, 14.5, "4 Se + 2 Zn at 2.68–3.07 Å", 0.93], [0.3, 0.1, 14.5, "4 Se + 2 Zn at 2.69–3.05 Å", 0.91], [3.0, -0.1, -1.0, "4 Se + 1 Zn at 2.71–3.31 Å", 0.89], [-3.0, 0.0, -1.0, "4 Se + 1 Zn at 2.71–3.30 Å", 0.83], [-1.1, 3.2, -2.3, "4 Se at 2.64–2.68 Å", 0.32], [-9.9, -9.9, 0.0, "4 Se at 2.67 Å", 0.01, "between the dislocations"]]}, "structures_in_r²SCAN": {"about": "Of the main states. Atoms are given in Å from the guest, with z along the line, and at the core y normal to {111}. The crystal's nearest neighbours are 2.45 Å apart. A Löwdin charge depends on its basis, and suits only a comparison of the two places.", "clean_core": {"period_ang": 4.01, "in_8.01_ang_of_line": {"rings_of_3_4_5_or_7_atoms": {}, "atoms_without_their_four_usual_neighbours": {"Zn bonded to 3 Se": 2}}, "shortest_and_longest_bonds_ang": {"Zn–Se": [2.36, 2.52]}, "least_and_greatest_bond_angle_deg": [94, 125]}, "at_the_core": {"ang_from_the_core's_middle": 0.3, "side": "level with its middle", "clean_site's_Voronoi_volume_percent_over_the_crystal's": 14.5, "clean_site's_neighbours": {"Se": 3}, "electron's_potential_energy_at_the_clean_site_over_the_far_atoms'_eV": -0.92, "nearest_atoms": "4 Se + 2 Zn at 2.68–3.07 Å", "ang_off_its_site": 1.21, "host_atoms_that_moved_over_0.3_bonds": 0, "Lowdin_charge_e": 0.62, "moment_added_to_the_cell_muB": 0.0, "charge_correction_eV": 0.07, "atoms": ["Na 0.00 0.00 0.00", "Se 2.38 -1.08 0.62", "Se 0.26 2.38 1.27", "Se -1.78 -1.00 1.81", "Se -1.78 -1.01 -2.25", "Zn 0.22 0.04 -3.04", "Zn -3.06 -0.20 -0.13", "Zn -0.91 3.24 -0.62", "Se 0.24 2.39 -2.75", "Zn 3.55 -0.21 -1.28", "Se -3.15 2.24 -0.53", "Zn 2.14 -3.48 0.36", "Zn 2.51 3.18 1.00", "Se 2.29 -1.05 -3.39", "Se -0.27 -4.22 0.04", "Zn -1.58 -3.42 1.96", "Zn -1.51 -3.51 -2.00", "Zn 3.47 -0.18 2.60", "Se 3.65 2.25 -1.03"]}, "in_the_perfect_crystal": {"nearest_atoms": "4 Se at 2.67 Å", "ang_off_its_site": 0.02, "host_atoms_that_moved_over_0.3_bonds": 0, "Lowdin_charge_e": 0.62, "moment_added_to_the_cell_muB": 0.0, "charge_correction_eV": 0.08, "atoms": ["Na 0.00 0.00 0.00", "Se 1.28 -0.90 2.16", "Se -2.51 -0.90 0.00", "Se 1.28 -0.90 -2.16", "Se 0.01 2.67 0.00", "Zn 0.04 -0.03 4.02", "Zn 0.04 -0.03 -4.03", "Zn -3.51 -0.03 2.00", "Zn -3.51 -0.03 -2.00", "Zn -1.14 3.32 2.00", "Zn -1.14 3.32 -2.00", "Zn -2.35 -3.29 0.00", "Zn 2.32 3.31 0.00", "Zn 3.50 -0.03 2.04", "Zn 1.20 -3.29 2.04", "Zn 1.20 -3.29 -2.04", "Zn 3.51 -0.03 -2.04"]}}, "run_times": ["r²SCAN relaxation of the host alone in the dipole's cell, with a search for lower electronic states, in our DFT code (576 atoms): 45 s on one H100.", "a search of a defect's sites and shapes, with the learned potential PET-MAD, 2 runs (576 atoms): 169 to 279 s each on 16 vCPUs (AMD EPYC).", "r²SCAN relaxation of the defect in the dipole's cell, with a search for lower electronic states, in our DFT code, 10 runs (576 atoms): 43 to 253 s each on one H100.", "relaxations with a learned potential, and not DFT, 6 runs (576 atoms): 4 to 9 s each on one shared H100.", "HSE06 single point of the defect in the dipole's cell, with a search for lower electronic states, in our DFT code (576 atoms): 101 s on one H100.", "HSE06 single point of the host alone in the dipole's cell, with a search for lower electronic states, in our DFT code (576 atoms): 102 s on one H100.", "r²SCAN relaxation of carriers that the clean core traps, in the dipole's cell, with a search for lower electronic states, in our DFT code, 6 runs (576 atoms): 46 to 294 s each on one H100.", "r²SCAN relaxation of the host after the guest has left, in the dipole's cell, with a search for lower electronic states, in our DFT code (576 atoms): 59 s on one H100.", "HSE06 single point of carriers that the clean core traps, in the dipole's cell, with a search for lower electronic states, in our DFT code (576 atoms): 100 s on one H100.", "dielectric-dependent r²SCAN hybrid single point of the defect in the dipole's cell, with a search for lower electronic states, in our DFT code (576 atoms): 139 s on one H100.", "dielectric-dependent r²SCAN hybrid single point of the host alone in the dipole's cell, with a search for lower electronic states, in our DFT code (576 atoms): 134 s on one H100.", "r²SCAN relaxation of the host alone in the perfect supercell, with a search for lower electronic states, in our DFT code (576 atoms): 46 s on one H100.", "r²SCAN relaxation of the defect in the perfect supercell, with a search for lower electronic states, in our DFT code, 4 runs (576 atoms): 41 to 116 s each on one H100.", "HSE06 single point of the defect in the perfect supercell, with a search for lower electronic states, in our DFT code (576 atoms): 105 s on one H100.", "HSE06 single point of the host alone in the perfect supercell, with a search for lower electronic states, in our DFT code (576 atoms): 96 s on one H100.", "dielectric-dependent r²SCAN hybrid single point of the defect in the perfect supercell, with a search for lower electronic states, in our DFT code (576 atoms): 133 s on one H100.", "dielectric-dependent r²SCAN hybrid single point of the host alone in the perfect supercell, with a search for lower electronic states, in our DFT code (576 atoms): 143 s on one H100."]}